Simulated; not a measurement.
{"formula": "MgIn3Bi", "space_group": "P-1", "property": "electric field gradients and quadrupole couplings", "method": {"name": "r²SCAN+rVV10", "program": "dft", "known_error": "In our tests on 74 crystals, 83 quadrupole couplings of various elements lay typically 10% from the measured ones, and within 25% four times in five, though small ones can be far off."}, "notes": ["The gradients are for atoms at rest. Vzz is the tensor's principal value of largest size. A coupling is the size of eQVzz/h, for the isotope's tabulated quadrupole moment Q (Stone, IAEA, INDC(NDS)-0833, 2021, and for Bi arXiv:2503.19488). A site's number counts its element's sites in the structure's order. The gradients are calculated with harder PAW data than usual, which can change the gradients at elements other than Bi by about a tenth.", "Spin–orbit coupling is left out, which can move the gradients at and beside In and Bi. In our tests it moved some heavy elements' by next to nothing, and Bi's in Bi₂Se₃ by over half."], "caution": "Some of these results are doubtful; see the notes after them.", "values": {"sites": {"Mg": {"Vzz_1e21_V_per_m2": -0.32, "asymmetry": 0.9, "isotope": "25Mg", "quadrupole_coupling_size_MHz": 1.53, "highest_NQR_line_MHz": 0.412}, "In1": {"Vzz_1e21_V_per_m2": 7.24, "asymmetry": 0.43, "isotope": "115In", "quadrupole_coupling_size_MHz": 135, "highest_NQR_line_MHz": 22.2}, "In2": {"Vzz_1e21_V_per_m2": 3.46, "asymmetry": 0.64, "isotope": "115In", "quadrupole_coupling_size_MHz": 64.6, "highest_NQR_line_MHz": 10.4}, "In3": {"Vzz_1e21_V_per_m2": 7.17, "asymmetry": 0.2, "isotope": "115In", "quadrupole_coupling_size_MHz": 134, "highest_NQR_line_MHz": 22.2}, "Bi": {"Vzz_1e21_V_per_m2": 31.5, "asymmetry": 0.11, "Vzz_axis": "at 87° to its shortest bond (to Mg)", "isotope": "209Bi", "quadrupole_coupling_size_MHz": 321, "highest_NQR_line_MHz": 53.4}}}, "structure": {"cell": {"a": 4.338, "b": 5.665, "c": 11.491, "alpha": 88.22, "beta": 89.49, "gamma": 68.37}, "sites": [["Mg", "2i", 0.0569, 0.3856, 0.3666], ["In", "2i", 0.1551, 0.1909, 0.0444], ["In", "2i", 0.232, 0.0267, 0.7326], ["In", "2i", 0.3501, 0.7999, 0.4526], ["Bi", "2i", 0.477, 0.5464, 0.1803]], "relaxed_in": "r²SCAN+rVV10", "starting_structure": "a calculated one from the Alexandria database"}, "ground_state": {"method": "r²SCAN+rVV10", "program": "dft", "energy_above_hull_meV_per_atom": 90, "magnetic_order": "none"}, "notes_on_the_results": {"notes": ["By Löwdin's projections, Bi's p orbital along the axis of Vzz holds 0.95 electrons, and the two across it 1.17 each on average. These counts move charge from anions to cations, so they compare only between sites with like neighbours, and to about 0.03 electron. In our tests such counts followed large changes of a gradient, but not always those of about 10%.", "At Mg, In1, In2 and In3, a coarser mesh of k-points may change the gradient by up to a quarter, or by 0.04 × 10²¹ V/m² where it is small.", "Where the asymmetry is near 1, Vzz's sign and axis say little."]}, "run_times": {"this_property": ["r²SCAN+rVV10 single point with electric field gradients (10 atoms, 1,680 k-points, 800 eV cutoff): 2.9 min on 32 vCPUs (Intel Xeon).", "r²SCAN+rVV10 single point with electric field gradients (10 atoms, 792 k-points, 800 eV cutoff): 67 s on 16 vCPUs (AMD EPYC).", "r²SCAN+rVV10 single point (10 atoms, 352 k-points): 27 s on 16 vCPUs (Intel Xeon).", "Together these used 2.0 vCPU-hours."]}}